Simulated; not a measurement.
{"formula": "Y6IrAs2", "space_group": "P-62m", "property": "Bader charges", "method": {"name": "r²SCAN+rVV10, with Bader's analysis of the density", "program": "our DFT code", "known_error": "In our tests on over 100 crystals, our DFT code's and VASP's mean charges of an element differed by 0.01 e in the median, and by about 0.3 e at most, in perchlorates, where our DFT code's match a calculation with all the electrons."}, "notes": ["A Bader charge is not an oxidation state: in a salt it's usually smaller, and in an alloy it also counts how the atoms share the space.", "Our own script averages the atoms' charges, and gives any maximum of the density on a bond between two like atoms of a non-metal or metalloid to those atoms.", "Electrons between the atoms, as in an electride, count as an atom's unless the density has a maximum there.", "The values leave out spin–orbit coupling.", "The remaining notes are on the crystal's structure and ground state.", "r²SCAN+rVV10 can give a metal moments that are too large, or that the real one lacks, and can choose the wrong order."], "structure": {"cell": {"a": 7.932, "c": 4.097}, "sites": [["Y", "3f", 0.4067, 0, 0], ["Y", "3g", 0.751, 0, 0.5], ["Ir", "1a", 0, 0, 0], ["As", "2d", "1/3", "2/3", 0.5]], "relaxed_in": "r²SCAN+rVV10", "starting_structure": "a calculated one from the Alexandria database"}, "values": {"mean_charges_e": {"Y": 1.31, "Ir": -3.55, "As": -2.17}, "mean_basin_volumes_Å3": {"Y": 18.8, "Ir": 40.2, "As": 35.0}}, "ground_state": {"method": "r²SCAN+rVV10", "program": "our DFT code", "energy_above_hull_meV_per_atom": 83, "magnetic_order": "ferromagnetic"}, "run_times": {"this_property": ["Our DFT code, r²SCAN+rVV10 single point with Bader charges, 2 runs (9 atoms, 576 k-points, spin-polarised): 58 s to 2.0 min each on 16 vCPUs (AMD EPYC)."]}}